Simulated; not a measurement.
{"material": "P-3m1 PtSe₂(0001) on R-3m Y₂C(0001)", "family": "joints between two conductors", "design": {"substrate": "Y2C", "film": "PtSe2", "fit": 1}, "method": "One abrupt interface between two stoichiometric slabs in vacuum, at 0 K, with the film strained to the substrate. Indices are on the axes of each space group's standard setting. Each crystal was relaxed beforehand in r²SCAN+rVV10 in VASP. The learned potential PET-MAD ranked its faces and endings, and with D3 chose the arrangement, and but for magnetic metals and some other magnets set the film's thinning and inner displacements and each slab's far face, which DFT holds as they are. r²SCAN+rVV10 in our DFT code (PAW, 480 eV, dipole correction) relaxed up to 6 Å on each side of the interface, and the same atoms of each slab alone, for up to three pairs of endings. The values are those of the pair with the highest work of separation less the cost of its two cuts, which is the potential's less what the bare slabs gain in DFT.", "check_against_measurements": {"summary": "The works were compared with published values for 30 pairs. The 6 pairs of solid elements, whose values rest on estimated surface energies, were 0.27 J/m² off (root mean square), but the 24 of a metal on a carbide, nitride or boride, mostly measured as liquid drops and then raised by 28% (the median by which the solid metals' calculated surface energies exceed their liquids' measured surface tensions), were 1.3 J/m² too high on average, and their differences hardly beat predicting none (1.15 against 1.26 J/m²). The work functions of 41 faces, nearly all of elements, were 0.31 eV off, and 0.11 eV too low on average. Works between other compounds, and the distance, are unchecked. About a fifth of the library was added after this comparison: most of its magnets, ordered alloys and semimetals, every crystal of over 24 atoms, and those with Pr, Nd or a noble gas.", "properties": {"work of separation": {"bar": "missed, with an error in a change of 1.18 J/m², against a bar of 0.45 and 1.44 for predicting no change", "least_change_taken_as_resolved": "1.45 J/m²"}, "contact potential": {"bar": "missed, with an error in a change of 0.41 eV, against a bar of 0.30 and 0.82 for predicting no change", "least_change_taken_as_resolved": "0.45 eV"}}}, "warnings": ["Nothing tests whether the two crystals would react, or whether this interface could be grown. Other faces, endings or oxygen contents can give very different values."], "caution": "Some of these results are doubtful; see the notes after them.", "substrate": {"formula": "Y2C", "space_group": "R-3m", "lattice_lengths_A": [3.61, 3.61, 18.305], "face": "(0001)", "cells_in_the_ending": 1, "outer_planes_before_relaxing": "Y, C at 1.3 Å, Y at 2.7 Å", "bare_work_function_eV": 4.02}, "film": {"formula": "PtSe2", "space_group": "P-3m1", "lattice_lengths_A": [3.73, 3.73, 5.346], "face": "(0001)", "cells_in_the_ending": 1, "outer_planes_before_relaxing": "Se, Pt at 1.3 Å, Se at 2.6 Å", "note": "The lattice lengths are the unstrained crystal's, and the bare levels the strained film's.", "bare_work_function_eV": 5.01}, "fit": "1 cell of PtSe₂(0001) on 1 of Y₂C(0001), with [2-1-10] along [1-210], in 11.3 Å² and 15 atoms; the film is strained by −3.2% and −3.2% in the plane and +5.3% along its normal", "values": {"work_of_separation_J_per_m2": 2.89, "shortest_distance_across_A": 2.92, "contact_potential_eV": 0.99}, "standard_errors": {}, "definitions": {"work_of_separation_J_per_m2": "The energy to part the interface into two relaxed slabs, with the film still strained.", "shortest_distance_across_A": "The shortest distance between an atom of the substrate and one of the film.", "contact_potential_eV": "The film's work function less the substrate's, on the bare faces that join."}, "search": ["the learned potential PET-MAD, with D3's dispersion, relaxed 32 placings, and has a work of separation of 2.93 J/m² for this one", "Y₂C ends, before relaxing and in one cell of its face, in Y, C at 1.3 Å, Y at 2.7 Å", "PtSe₂ ends, before relaxing and in one cell of its face, in Se, Pt at 1.3 Å, Se at 2.6 Å"], "other_endings": [], "bonding": "shortest distance across 2.92 Å (Se–Y, the film's atom first); contacts within 1.17 times their covalent radii and 0.7 Å of both atoms' shortest: Se–Y 26.6 per nm² at 2.92–2.93 Å, Pt–Y 8.9 per nm² at 3.56 Å", "structure": {"cell_A": [[3.61, 0.0, 0.0], [-1.805, 3.127, 0.0], [0.0, 0.0, 38.4]], "symbols": "Y C Y Y C Y Se Pt Se Se Pt Se Se Pt Se", "substrate_atoms": 6, "positions_from_the_learned_potential_A": [[0.02, 2.1, 6.72], [1.82, 1.06, 8.01], [0.02, 0.01, 9.4], [1.82, 1.01, 12.91], [1.82, 3.1, 14.22], [0.02, 2.06, 15.59], [1.84, 1.01, 31.68], [-1.77, 3.1, 30.3], [0.03, 2.05, 28.94], [1.83, 1.01, 26.13], [-1.78, 3.1, 24.75], [0.03, 2.05, 23.37], [-1.78, 3.1, 20.54], [0.02, 2.05, 19.16], [1.82, 1.01, 17.68]], "relaxed_positions_A": [[0.02, 2.1, 6.72], [1.82, 1.06, 8.01], [0.02, 0.01, 9.4], [1.83, 1.02, 12.84], [1.84, 3.1, 14.13], [0.03, 2.06, 15.52], [1.85, 1.0, 31.72], [-1.76, 3.09, 30.34], [0.05, 2.05, 28.98], [1.85, 1.0, 26.17], [-1.76, 3.09, 24.79], [0.04, 2.05, 23.41], [-1.77, 3.09, 20.44], [0.03, 2.05, 19.08], [1.83, 1.01, 17.57]], "largest_force_eV_per_A": 0.018}, "notes_on_the_results": {"warnings": ["The joined cell has rearranged, moving an atom of Se in PtSe₂ by 2.1 Å, and another search could end elsewhere.", "Alone, the slab of PtSe₂ has rearranged, moving an atom of Se by 2.1 Å, much as in the joined cell. Its bare levels are that slab's, and the work is measured against it.", "The calculated cell of PtSe₂ differs in shape from its measured one by over 5%, so the fit and the strains may not be the real crystal's."]}, "run_times": ["structure search with the learned potential PET-MAD and D3 (15 atoms): 57 s on 16 vCPUs (AMD EPYC).", "r²SCAN+rVV10 relaxation of a slab in our DFT code (15 atoms): 54 s on 16 vCPUs (AMD EPYC).", "r²SCAN+rVV10 single point of a slab in our DFT code, 2 runs (6 to 15 atoms): 9 to 44 s each on 16 vCPUs (AMD EPYC).", "r²SCAN+rVV10 relaxation of a slab in our DFT code (6 atoms): 26 s on 16 vCPUs (AMD EPYC).", "r²SCAN+rVV10 relaxation of a slab in our DFT code (9 atoms): 22 s on 16 vCPUs (AMD EPYC).", "r²SCAN+rVV10 single point of a slab in our DFT code (9 atoms): 9 s on 16 vCPUs (AMD EPYC)."]}